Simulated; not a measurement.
{"formula": "KCuHgS2", "space_group": "P2/c", "property": "orbital make-up of the electronic states", "method": {"name": "r²SCAN+rVV10, with Löwdin's projections of the states", "program": "our DFT code", "known_error": "In our tests on 61 crystals, our DFT code and VASP agreed within 0.05 eV on a centre and 1 point on a share nine times in ten, but another choice of orbitals often changes a share by 10 to 60% of itself, and typically moves a centre by 0.1 eV, or by 0.3 for an early metal's d and 0.7 for a metal's p."}, "notes": ["Our DFT code projects the states on free atoms' orbitals, made orthogonal by Löwdin's method, and our own script averages over energy, so counts and shares are approximate.", "A shell's centre is the mean energy of the middle 80% of its filled states, over all its element's atoms, and its marks are the means around their 10% and 90% points. Its count includes its share of the bonds, so a formally empty shell has one too.", "Energies are from the valence-band top, and states are counted down to −12 eV, or −17 for K 3p, Hg 5d and S 3p. A shell may have gaps between its marks, so its centre is a mean and needn't be a level. Weight in a distant band can pull a mark far out, and the centre too.", "The shares of the highest filled and the lowest empty state are means over any states that are degenerate with them. Those within 0.3 eV can differ, since a flatter band nearby can outweigh that state.", "These states are calculated without spin–orbit coupling, which would split Hg 5d.", "The remaining notes are on the crystal's structure and ground state.", "r²SCAN+rVV10 puts Cu's and Ag's filled d levels too high, so such a compound's gap is typically 0.6 to 1.1 eV too narrow, and can close."], "caution": "Some of these results are doubtful; see the notes after them.", "values": {"filled_shells": {"K 3p": {"electrons_per_atom": 6.0, "centre_eV": -13.56, "lower_mark_eV": -13.8, "upper_mark_eV": -13.1}, "Cu 3d": {"electrons_per_atom": 9.7, "centre_eV": -1.89, "lower_mark_eV": -3.5, "upper_mark_eV": -0.8}, "Hg 5d": {"electrons_per_atom": 10.0, "centre_eV": -6.77, "lower_mark_eV": -7.1, "upper_mark_eV": -5.5}, "S 3p": {"electrons_per_atom": 5.1, "centre_eV": -2.62, "lower_mark_eV": -5.4, "upper_mark_eV": -0.7}}, "shares_within_0.3_eV_of_the_valence_band_top_percent": {"S 3p": 65, "Cu 3d": 26, "Hg 5d": 5, "the rest": 4}, "shares_within_0.3_eV_of_the_conduction_band_bottom_percent": {"S 3p": 35, "Cu 3d": 5, "Hg 5d": 1, "the rest": 60}, "shares_of_the_highest_filled_state_percent": {"S 3p": 69, "Cu 3d": 24, "Hg 5d": 6, "the rest": 2}, "shares_of_the_lowest_empty_state_percent": {"S 3p": 18, "Cu 3d": 16, "Hg 5d": 1, "the rest": 65}}, "structure": {"cell": {"a": 6.99, "b": 4.952, "c": 7.25, "beta": 104.4}, "sites": [["K", "2e", 0, 0.2788, 0.25], ["Cu", "2b", 0.5, 0.5, 0], ["Hg", "2f", 0.5, 0.9574, 0.25], ["S", "4g", 0.2651, 0.2162, 0.9543]], "relaxed_in": "r²SCAN+rVV10", "starting_structure": "a calculated one from the Alexandria database"}, "ground_state": {"method": "r²SCAN+rVV10", "program": "our DFT code", "energy_above_hull_meV_per_atom": 49, "magnetic_order": "none"}, "notes_on_the_results": {"notes": ["The highest energy at which K 3p holds most of the states is −13.42 eV, and the next band begins 0.05 eV above that.", "The rest of the states lies in shells that aren't named, such as most elements' outer s, or in no orbital, as between the atoms. At the conduction-band bottom it is so large that the named shells are a poor description. Most metals' empty p shells aren't projected on, so their neighbours' counts and shares take in part of that weight."]}, "run_times": {"this_property": ["Our DFT code, r²SCAN+rVV10 single point with density of states (10 atoms, 80 k-points, 704-point k-mesh for the density of states): 33 s on 16 vCPUs (Intel Xeon)."]}}